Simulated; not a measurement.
{"formula": "Sr6Ca2Co3Fe5O24", "space_group": "P2", "property": "orbital make-up of the electronic states", "method": {"name": "r²SCAN+U (U = 2.3 eV on Co and 2.5 eV on Fe), with Löwdin's projections of the states", "program": "our DFT code", "known_error": "In our tests on eleven compounds of Cr to Ni, VASP's U, which acts on other orbitals than our DFT code's, gave the d states 1 to 9 points more of the valence edge, in one made the lowest empty state another band's, and moved the d states' centre up by up to 0.4 eV and the anion's p down by up to 0.6 in the five where those were compared, while another choice of orbitals often changes a share by 10 to 60% of itself."}, "notes": ["Our DFT code projects the states on free atoms' orbitals, made orthogonal by Löwdin's method, and our own script averages over energy, so counts and shares are approximate.", "A shell's centre is the mean energy of the middle 80% of its filled states, over all its element's atoms, and its marks are the means around their 10% and 90% points. Its count includes its share of the bonds, so a formally empty shell has one too.", "What a shell has below the lowest energy that is counted, as in the 2s bands of N, O and F, is left out, so its count can be short.", "Energies are from the Fermi level, and states are counted down to −12 eV. A shell may have gaps between its marks, so its centre is a mean and needn't be a level. Weight in a distant band can pull a mark far out, and the centre too.", "The U lowers the filled states of the shell that it acts on and raises the empty ones, so these figures depend on its size.", "Densities of states are of both spins, and are converged to about 5%, except beside narrow peaks and in dips. Those at the Fermi level are averaged over about 0.1 eV, so beside a steep edge they take in its tail.", "The rest of the states lies in shells that aren't named, such as most elements' outer s, or in no orbital, as between the atoms. Most metals' empty p shells aren't projected on, so their neighbours' counts and shares take in part of that weight.", "The empty d shells of Sr and Ca are projected on for the shares, and not for the counts.", "The d shells of Sr and Ca are wide enough to take in part of the neighbours' states, so their weight at the Fermi level can be too high.", "The remaining notes are on the crystal's structure and ground state.", "r²SCAN+U can choose the wrong magnetic order, or give one to a crystal that really has none."], "caution": "The crystal's structure or ground state is in some doubt; see the notes after the results.", "structure": {"cell": {"a": 7.647, "b": 7.66, "c": 7.687, "beta": 89.9}, "sites": [["Sr", "2e", 0.249, 0, 0.2513], ["Sr", "2e", 0.2477, 0.0006, 0.7488], ["Sr", "2e", 0.2479, 0.4995, 0.7493], ["Ca", "2e", 0.2476, 0.4995, 0.2551], ["Co", "1a", 0, 0.252, 0], ["Co", "1a", 0, 0.7477, 0], ["Co", "1c", 0.5, 0.7488, 0], ["Fe", "1b", 0, 0.2513, 0.5], ["Fe", "1b", 0, 0.7479, 0.5], ["Fe", "1c", 0.5, 0.2533, 0], ["Fe", "1d", 0.5, 0.2512, 0.5], ["Fe", "1d", 0.5, 0.7479, 0.5], ["O", "1a", 0, 0.0184, 0], ["O", "1a", 0, 0.4837, 0], ["O", "1b", 0, -0.0008, 0.5], ["O", "1b", 0, 0.4996, 0.5], ["O", "1c", 0.5, 0.5157, 0], ["O", "1c", 0.5, 0.9837, 0], ["O", "1d", 0.5, 0.0018, 0.5], ["O", "1d", 0.5, 0.4974, 0.5], ["O", "2e", -0.02, 0.2506, 0.2591], ["O", "2e", 0.0269, 0.7413, 0.2561], ["O", "2e", 0.2316, 0.75, -0.0196], ["O", "2e", 0.2599, 0.2577, 0.0261], ["O", "2e", 0.2503, 0.7494, 0.5237], ["O", "2e", 0.2509, 0.2565, 0.4751], ["O", "2e", 0.4731, 0.7426, 0.2564], ["O", "2e", 0.5225, 0.2498, 0.2483]], "relaxed_in": "r²SCAN+U (U = 2.3 eV on Co and 2.5 eV on Fe)", "starting_structure": "a calculated one from the Materials Project"}, "values": {"filled_shells": {"Co 3d": {"electrons_per_atom": 6.8, "centre_eV": -5.11, "lower_mark_eV": -7.2, "upper_mark_eV": -1.7}, "Fe 3d": {"electrons_per_atom": 5.6, "centre_eV": -5.97, "lower_mark_eV": -7.4, "upper_mark_eV": -2.3}, "O 2p": {"electrons_per_atom": 5.1, "centre_eV": -2.68, "lower_mark_eV": -5.7, "upper_mark_eV": -0.9}}, "states_at_the_fermi_level_per_eV_per_atom": 0.094, "mean_states_per_eV_per_atom_in_ranges_from_the_fermi_level": {"−1.5 to 0 eV": 0.65, "−0.3 to 0 eV": 0.11, "0 to 0.3 eV": 0.11, "0 to 1.5 eV": 0.21}, "shares_at_the_fermi_level_percent": {"O 2p": 71, "Fe 3d": 15, "Co 3d": 7, "the rest": 6}, "states_at_the_fermi_level_per_eV_per_atom_of_its_element": {"Sr 4d": 0.002, "Ca 3d": 0.002, "Co 3d": 0.093, "Fe 3d": 0.11, "O 2p": 0.11}}, "ground_state": {"method": "r²SCAN+U", "program": "our DFT code", "energy_above_hull_meV_per_atom": 43, "magnetic_order": "ferromagnetic"}, "notes_on_the_results": {"notes": ["Within 1.5 eV of the Fermi level the density of states, per eV and atom and averaged over about 0.1 eV, is highest (1.10) at −1.40 eV. It stays above half of that from −2.98 to −0.63 eV, which reaches beyond those 1.5 eV. Within 1.5 eV of the Fermi level it is lowest (0.089) at −0.05 eV.", "The remaining notes are on the crystal's structure and ground state.", "The electrons with a U may settle in several states, and this is the lowest that a search found in this cell.", "The crystal comes out as a metal with its U, which suits insulators: a U favours moments, and an order of charges or orbitals that would open a gap can be missed."]}, "run_times": {"this_property": ["Our DFT code, r²SCAN+U single point with density of states, 2 runs (40 atoms, 5×5×5 k-mesh, 9×9×9 k-mesh for the density of states, spin-polarised): 11 to 12 min each on 16 vCPUs (AMD EPYC).", "Of these, the runs added for the analysis of the shells (methods run: r²SCAN+U) used 3.0 vCPU-hours.", "Of these, the runs added for the analysis of the Fermi level (methods run: r²SCAN+U) used 3.1 vCPU-hours.", "A calculation may also rest on runs that weren't added for it."]}}